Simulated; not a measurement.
{"formula": "La4YC10", "space_group": "Fmmm", "property": "optical response and colour of a metal", "method": {"name": "r²SCAN", "program": "dft", "known_error": "In our tests on 21 metals, its reflectance near 633 nm missed the measured one by 4 percentage points in the median, but by 19 to 28 in copper, TiN and AuAl₂, and in an earlier test by 38 in VN."}, "notes": ["The spectrum is that of independent particles, without local fields or spin–orbit coupling. The free electrons' damping isn't calculated, but taken as 0.1 eV. The transitions between bands are smeared by 0.1 eV, and their lifetimes, which would smooth peaks and dips, are left out.", "A reflectance is a flat surface's at normal incidence, and the colour is that of its mirror reflection in daylight. They and ε are means over polarisations. The film is free-standing and has that mean ε, and the sunlight is AM1.5G. The sphere is far smaller than the wavelength, and a value for a range is a mean over photon energy. The dip is the lowest clear local minimum from 390 to 750 nm, and its place is only rough.", "r²SCAN misplaces the f levels of La, so the transitions from or to them are unreliable.", "The lowest plasmon is taken as the first energy at which ε₁ rises through zero with an ε₂ under 2, or under 5 if that zero is sharp. The strongest peak of energy loss can lie far higher."], "structure": {"cell": {"a": 5.524, "b": 6.504, "c": 27.591}, "sites": [["La", "8i", 0, 0, 0.1991], ["La", "8i", 0, 0, 0.4015], ["Y", "4a", 0, 0, 0], ["C", "8h", 0, 0.4004, 0], ["C", "16m", 0, 0.0989, 0.0953], ["C", "16m", 0, 0.0989, 0.3004]], "relaxed_in": "r²SCAN", "starting_structure": "a calculated one from the Materials Project"}, "values": {"unscreened_plasma_energy_of_free_electrons_eV": 5.56, "least_unscreened_plasma_energy_over_polarisations_eV": 4.81, "polarisation_of_plasmon_and_onset": "along b", "lowest_plasmon_eV": 2.81, "interband_onset_eV": null, "width_of_clear_window_above_plasmon_eV": 0.16, "reflectance_percent": {"450 nm": 15, "550 nm": 71, "633 nm": 87, "650 nm": 88}, "permittivity_at_633_nm": {"ε1": -5.1, "ε2": 0.88}, "dip_in_reflectance": {"wavelength_nm": 430, "reflectance_percent": 7}, "interband_ε2": {"0.5 eV": 15, "0.75 eV": 4.3, "1 eV": 1.8, "1.25 eV": 1.1, "1.5 eV": 0.8, "2 eV": 0.44, "3 eV": 1.4, "5 eV": 2.0}, "plasmonic_quality_−ε1/ε2_at_633_nm": 5.8, "colour_CIELAB": {"L*": 87, "a*": 0, "b*": 60, "C*": 60}, "sunlight_absorbed_by_an_opaque_piece_percent": 25, "daylight_through_a_10_nm_film_percent": 88, "width_of_hyperbolic_range_eV": 0.04, "absorption_of_a_small_sphere_in_water_um2_per_um3": {"400 to 700 nm": 59, "700 to 1350 nm": 4.4}, "mean_interband_ε2_from_800_to_2500_nm": 3.4}, "ground_state": {"method": "r²SCAN", "program": "dft", "energy_above_hull_meV_per_atom": 35, "magnetic_order": "none"}, "notes_on_the_results": {"notes": ["The free electrons' plasma energy is 5.56 eV (5.1 along a, 6.6 along b and 4.8 along c). The plasmon is given for light polarised along b, where the crystal conducts best. With the transitions between bands, the lowest plasmon lies at 2.81 eV, where that polarisation's ε₁ rises through zero and ε₂, with the free electrons' part, is 0.67. By axis, the lowest plasmons are: 2.52 eV along a, 2.81 eV along b and 2.54 eV along c.", "Up to 8 eV, the mean ε₂ of the transitions between bands has a local peak of 2.0 at 3.3 eV. For light polarised along b, the ε₂ of the transitions between bands is already over 1 at 0.3 eV, the lowest energy that is looked at, so no onset is given. But it falls under 1 higher up. Counting only energies below 5 eV, it stays there longest from 0.93 eV, and that stretch ends at 2.97 eV. It stays under 1 from the plasmon up to 2.97 eV, which is a clear window of 0.16 eV.", "At 633 nm, depending on the polarisation, it reflects 85% along a, 92% along b and 84% along c, a contrast of 8 points.", "Between 0.5 and 5 eV, a small sphere of it in water absorbs with its most prominent peak at 2.00 eV, where its cross-section for each volume is 187 μm² per μm³ and ε is −3.4 + 0.74i for the polarisation that absorbs most. The sphere's plasmon needs ε₁ near −3.5 and a small ε₂.", "From 2.52 eV to 2.81 eV, ε₁ is negative for one polarisation and positive for another. But to count as hyperbolic it has to be larger in size than ε₂ in both, and no such range is 0.05 eV wide. Within that stretch it comes nearest at 2.72 eV, where ε is 1.0 + 0.87i along a, −0.64 + 0.51i along b and 1.0 + 1.0i along c."]}, "run_times": {"this_property": ["r²SCAN single point with independent-particle optics (15 atoms, 240 k-points, 120-point k-mesh for the optics, 178 bands, k·p interpolation between the k-points): 3.6 min on 4 vCPUs (AMD EPYC)."]}}